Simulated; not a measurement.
{"formula": "Y5Hf3N8", "space_group": "R-3m", "property": "relaxed structure and formation energy", "method": {"name": "r²SCAN", "program": "dft", "known_error": "On compounds other than oxides and halides in our tests, it missed measured formation enthalpies by 0.06 eV per atom and volumes by 1.6% on average. Its competing phases and elements may have used any of our builds. Put on one zero, their energies agreed within 0.13 meV per atom in nine of ten, but about one magnetic run in fifty ended in another state."}, "notes": ["A learned potential took the relaxation's first steps, and DFT finished it. No distortion of lower symmetry was looked for, except any that an order of spins or orbitals brings, so the crystal may be unstable against one.", "The values with spin–orbit coupling rest on a further run, with no atom moved. All the others leave it out.", "The hull is built from a list of measured and predicted phases of these elements, in the same method. Most of those were relaxed by a learned potential and then loosely by DFT, which in a few left the potential's cell as it was.", "In our tests the cohesive energies of 22 transition metals missed by 0.4 eV per atom on average, and a compound carries its elements' errors in proportion.", "The states at the Fermi level are averaged over about 0.1 eV.", "A label such as Y1 counts that element's sites, in the structure's order.", "The formation energy is relative to hcp Y (ferromagnetic in r²SCAN, unlike the real metal; the moments lower that metal by about 40 meV per Y atom), hcp Hf and N₂ molecules.", "Our list of phases has no other structure of this formula, so none was compared."], "values": {"formation_energy_eV_per_atom": -1.973, "energy_above_hull_meV_per_atom": 7, "cohesive_energy_eV_per_atom": 6.85, "band_gap_eV": 0.0, "states_at_fermi_level_per_eV_per_atom": 0.2, "unenhanced_sommerfeld_coefficient_mJ_per_K2_per_mol_of_atoms": 0.48, "density_g_per_cm3": 8.54, "volume_Å3_per_atom": 13.27, "magnetic_order": "none", "formation_energy_with_spin_orbit_eV_per_atom": -1.971, "band_gap_with_spin_orbit_eV": 0.0, "states_at_fermi_level_with_spin_orbit_per_eV_per_atom": 0.2, "dimensions_of_bonding": 3, "is_polar": false, "nearest_neighbours_Å": {"Hf–N": 2.28, "Y–N": 2.37}, "neighbours": {"Y1": "6 N at 2.37 Å, 6 Hf at 3.34 Å and 6 Y at 3.36 Å [YN₆ octahedron, angles 86 to 94°]", "Y2": "6 N at 2.37 Å, 6 Y at 3.34 Å and 6 Hf at 3.36 Å [YN₆ octahedron, angles 85 to 95°]", "Y3": "6 N (2 at 2.44 and 4 at 2.46 Å), 8 Y (6 at 3.34 and 2 at 3.36 Å) and 4 Hf at 3.36 Å [YN₆ octahedron, angles 86 to 94°]", "Hf": "6 N (4 at 2.28 and 2 at 2.29 Å), 4 Hf at 3.34 Å and 8 Y (2 at 3.34 and 6 at 3.36 Å) [HfN₆ octahedron, angles 86 to 94°]", "N1": "3 Hf at 2.29 Å and 3 Y at 2.44 Å", "N2": "2 Hf at 2.28 Å and 4 Y (2 at 2.37 and 2 at 2.46 Å)"}, "lowest_mixture_of_other_formulas": [{"formula": "YHfN2", "space_group": "R-3m", "share_of_atoms": 0.625, "formation_energy_eV_per_atom": -1.979, "structure_is_from": "Alexandria"}, {"formula": "Y5HfN6", "space_group": "C2/m", "share_of_atoms": 0.375, "formation_energy_eV_per_atom": -1.98, "structure_is_from": "Alexandria"}], "energy_above_that_mixture_meV_per_atom": 7}, "structure": {"cell": {"a": 6.677, "c": 16.497}, "sites": [["Y", "3a", 0, 0, 0], ["Y", "3b", 0, 0, 0.5], ["Y", "9d", 0.5, 0, 0.5], ["Hf", "9e", 0.5, 0, 0], ["N", "6c", 0, 0, 0.2578], ["N", "18h", 0.1606, 0.8394, 0.5895]], "relaxed_in": "r²SCAN", "before_relaxation": {"source": "a calculated one from the Alexandria database", "space_group": "R-3m", "cell": {"a": 6.704, "c": 16.565}, "sites": [["Y", "3a", 0, 0, 0], ["Y", "3b", 0, 0, 0.5], ["Y", "9d", 0.5, 0, 0.5], ["Hf", "9e", 0.5, 0, 0], ["N", "6c", 0, 0, 0.2582], ["N", "18h", 0.1603, 0.8397, 0.5897]]}}, "notes_on_the_results": {"notes": ["Through their 6 N, Y1 and Y2 each share edges with 6 Y and 6 Hf, and corners with 6 Y (Y–N–Y 174°). Through its 6 N, Y3 shares edges with 8 Y and 4 Hf, and corners with 6 Hf. Through its 6 N, Hf shares edges with 8 Y and 4 Hf, and corners with 6 Y.", "The relaxed crystal is itself among the listed phases, one from Alexandria.", "No lower state came from starting with parallel spins."]}, "run_times": {"relaxation_and_ground_state": ["The learned potential PET-MAD, first guess at the structure, which DFT may not use (16 atoms): 18 s on 4 vCPUs (Intel Xeon).", "r²SCAN single point, 2 runs (16 atoms): 11 s (196 k-points, light settings) and 14 s (50 k-points, spin-polarised) on 4 vCPUs (AMD EPYC).", "r²SCAN single point, 3 runs (16 atoms): from 8 s (432 k-points) to 9 s (196 k-points, spin-polarised, light settings) on 16 vCPUs (AMD EPYC), summing to 25 s.", "r²SCAN relaxation (16 atoms, 6×6×6 k-mesh, 5 steps): 9 s on 16 vCPUs (AMD EPYC).", "r²SCAN single point with band energies (16 atoms, 6×6×6 k-mesh, bands at 111 k-points): 12 s on 16 vCPUs (AMD EPYC).", "r²SCAN single point with density of states (16 atoms, 108 k-points, 864-point k-mesh for the density of states): 7 s on 16 vCPUs (AMD EPYC).", "r²SCAN+SOC single point with density of states (16 atoms, 108 k-points, 864-point k-mesh for the density of states): 27 s on 16 vCPUs (AMD EPYC).", "Together these used 24 vCPU-minutes."]}}